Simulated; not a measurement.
{"formula": "La3Ni2Rh2Ge4", "space_group": "Immm", "property": "relaxed structure and formation energy", "method": {"name": "r²SCAN", "program": "dft", "known_error": "On alloys and other crystals with few anions or none in our tests, it missed measured formation enthalpies by 0.05 eV per atom and volumes by 1.5% on average. Its competing phases and elements may have used any of our builds. Put on one zero, their energies agreed within 0.13 meV per atom in nine of ten, but about one magnetic run in fifty ended in another state."}, "notes": ["A learned potential took the relaxation's first steps, and DFT finished it. No distortion of lower symmetry was looked for, except any that an order of spins or orbitals brings, so the crystal may be unstable against one.", "The hull is built from a list of measured and predicted phases of these elements, in the same method. Most of those were relaxed by a learned potential and then loosely by DFT, which in a few left the potential's cell as it was.", "In our tests the cohesive energies of 22 transition metals missed by 0.4 eV per atom on average, and a compound carries its elements' errors in proportion.", "The states at the Fermi level are averaged over about 0.1 eV.", "A label such as La1 counts that element's sites, in the structure's order.", "The formation energy is relative to double hcp La, ferromagnetic fcc Ni, fcc Rh and diamond Ge.", "Our list of phases has no other structure of this formula, so none was compared."], "values": {"formation_energy_eV_per_atom": -0.843, "energy_above_hull_meV_per_atom": 28, "cohesive_energy_eV_per_atom": 5.16, "band_gap_eV": 0.0, "states_at_fermi_level_per_eV_per_atom": 0.63, "unenhanced_sommerfeld_coefficient_mJ_per_K2_per_mol_of_atoms": 1.49, "density_g_per_cm3": 7.8, "volume_Å3_per_atom": 19.94, "magnetic_order": "none", "dimensions_of_bonding": 3, "is_polar": false, "nearest_neighbours_Å": {"Ni–Ge": 2.38, "Rh–Ge": 2.47, "La–Rh": 3.19, "La–Ge": 3.21}, "neighbours": {"La1": "8 Ge at 3.23 Å and 4 Rh at 3.29 Å", "La2": "4 Rh at 3.19 Å, 6 Ge (2 at 3.21 and 4 at 3.27 Å) and 4 Ni (2 at 3.26 and 2 at 3.28 Å) [1 more Ge at 3.64 Å]", "Ni": "4 Ge (2 at 2.38 and 2 at 2.41 Å), 4 Ni at 2.98 Å and 4 La (2 at 3.26 and 2 at 3.28 Å)", "Rh": "3 Ge (2 at 2.47 and 1 at 2.51 Å) and 6 La (4 at 3.19 and 2 at 3.29 Å)", "Ge1": "2 Rh at 2.47 Å, 1 Ge at 2.51 Å and 6 La (2 at 3.21 and 4 at 3.23 Å)", "Ge2": "4 Ni (2 at 2.38 and 2 at 2.41 Å), 1 Rh at 2.51 Å and 4 La at 3.27 Å [1 more La at 3.64 Å]"}, "lowest_mixture_of_other_formulas": [{"formula": "LaNiGe", "space_group": "I4_1md", "share_of_atoms": 0.364, "formation_energy_eV_per_atom": -0.765, "structure_is_by_analogy": true}, {"formula": "La3Rh4Ge4", "space_group": "Immm", "share_of_atoms": 0.333, "formation_energy_eV_per_atom": -0.993, "structure_is_from": "the Materials Project"}, {"formula": "LaNiRhGe2", "space_group": "P4/nmm", "share_of_atoms": 0.303, "formation_energy_eV_per_atom": -0.864, "structure_is_by_analogy": true}], "energy_above_that_mixture_meV_per_atom": 28}, "structure": {"cell": {"a": 4.191, "b": 4.229, "c": 24.752}, "sites": [["La", "2a", 0, 0, 0], ["La", "4j", 0.5, 0, 0.351], ["Ni", "4i", 0, 0, 0.2493], ["Rh", "4j", 0.5, 0, 0.1025], ["Ge", "4i", 0, 0, 0.4493], ["Ge", "4j", 0.5, 0, 0.204]], "relaxed_in": "r²SCAN", "before_relaxation": {"source": "a calculated one, made by putting other elements into a structure from the Materials Project or the Crystallography Open Database and relaxing it with the learned potential PET-OMat", "space_group": "Immm", "cell": {"a": 4.199, "b": 4.283, "c": 24.726}, "sites": [["La", "2a", 0, 0, 0], ["La", "4j", 0.5, 0, 0.3503], ["Ni", "4i", 0, 0, 0.2498], ["Rh", "4j", 0.5, 0, 0.1021], ["Ge", "4i", 0, 0, 0.4488], ["Ge", "4j", 0.5, 0, 0.2032]]}}, "notes_on_the_results": {"notes": ["No lower state came from starting with parallel or opposed spins."]}, "run_times": {"relaxation_and_ground_state": ["The learned potential PET-OMat, first guess at the structure, which DFT may not use (11 atoms): 8 s on 4 vCPUs (AMD EPYC).", "r²SCAN single point, 8 runs (11 atoms): from 13 s (144 k-points, light settings) to 41 s (144 k-points, spin-polarised, light settings) on 4 vCPUs (AMD EPYC), summing to 3.2 min.", "r²SCAN single point, 4 runs (22 atoms, spin-polarised, light settings): from 20 s (72 k-points) to 32 s (100 k-points) on 16 vCPUs (AMD EPYC), summing to 1.9 min.", "r²SCAN relaxation (11 atoms, 200 k-points, 5 steps): 15 s on 16 vCPUs (AMD EPYC).", "r²SCAN single point with band energies (11 atoms, 200 k-points, bands at 174 k-points): 17 s on 16 vCPUs (AMD EPYC).", "Together these used 52 vCPU-minutes."]}}